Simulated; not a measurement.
{"formula": "GdCr3(BO3)4", "space_group": "R32", "property": "infrared spectrum", "method": {"name": "r²SCAN+U (U = 1 eV on Cr), from the harmonic vibrations at Γ and the Born charges, with those charges from Berry phases, and with the electronic permittivity in HSE06", "program": "dft", "known_error": "In our tests of r²SCAN on 200 measured infrared and Raman lines of 41 crystals, half of the frequencies were within 1.6% and nine in ten within 7%, soft ones worst, but no intensity was compared with a measurement; none of those tests was on a magnet."}, "notes": ["In our tests HSE06's electronic permittivity was 5% below the measured one in MnO, and 7 to 25% below PBEsol+U's in four oxides.", "By symmetry, the optical modes are 7A1, seen in Raman spectra alone; 12A2, seen in infrared spectra alone; and 19E, seen in both Raman and infrared spectra.", "Only a few kinds of bond are examined in naming a mode's motion, so it may also stretch others.", "The lines are at their harmonic, transverse frequencies. Stability away from Γ wasn't calculated. Intensities are areas, averaged over directions and for a mole of the formula as it's written. A relative one has the largest as 100, and is null where symmetry forbids the line. Brackets give the direction of the field that is absorbed. Only the main shares of the kinetic energy are given.", "The remaining notes are on the crystal's structure and ground state.", "In our tests on oxides, the gap in r²SCAN with a U missed measured ones by 0.5 eV on average, and was about as often too wide as too narrow.", "r²SCAN+U can choose the wrong magnetic order, or give one to a crystal that really has none."], "structure": {"cell": {"a": 9.497, "c": 7.505}, "sites": [["Gd", "3a", 0, 0, 0], ["Cr", "9d", 0.4448, 0, 0], ["B", "3b", 0, 0, 0.5], ["B", "9e", 0.5567, 0, 0.5], ["O", "9e", 0.145, 0, 0.5], ["O", "9e", 0.4112, 0, 0.5], ["O", "18f", 0.0289, 0.8139, 0.1832]], "relaxed_in": "r²SCAN+U (U = 1 eV on Cr)", "starting_structure": "a calculated one from the Materials Project"}, "values": {"infrared_active_lines": 31, "strongest_line_cm-1": 1214, "its_intensity_km_per_mol": 8740, "total_intensity_km_per_mol": 20500, "highest_polar_longitudinal_frequency_cm-1": 1449, "lines": [{"frequency_cm-1": 63, "symmetry": "A2 (∥ c)", "relative_intensity": 0, "raman_active": false, "kinetic_energy": "Gd 47%, O 39%"}, {"frequency_cm-1": 92, "symmetry": "E (⊥ c)", "relative_intensity": 2, "raman_active": true, "kinetic_energy": "Gd 58%, O 25%"}, {"frequency_cm-1": 195, "symmetry": "A2 (∥ c)", "relative_intensity": 0, "raman_active": false, "kinetic_energy": "O 63%, Cr 28%"}, {"frequency_cm-1": 200, "symmetry": "E (⊥ c)", "relative_intensity": 0, "raman_active": true, "kinetic_energy": "O 46%, Cr 43%"}, {"frequency_cm-1": 212, "symmetry": "A1", "relative_intensity": null, "raman_active": true, "kinetic_energy": "O 46%, Cr 43%"}, {"frequency_cm-1": 215, "symmetry": "E (⊥ c)", "relative_intensity": 0, "raman_active": true, "kinetic_energy": "O 79%"}, {"frequency_cm-1": 216, "symmetry": "A2 (∥ c)", "relative_intensity": 0, "raman_active": false, "kinetic_energy": "O 78%"}, {"frequency_cm-1": 256, "symmetry": "A2 (∥ c)", "relative_intensity": 2, "raman_active": false, "kinetic_energy": "O 63%, Cr 27%"}, {"frequency_cm-1": 259, "symmetry": "E (⊥ c)", "relative_intensity": 0, "raman_active": true, "kinetic_energy": "O 64%, Cr 29%"}, {"frequency_cm-1": 280, "symmetry": "A2 (∥ c)", "relative_intensity": 0, "raman_active": false, "kinetic_energy": "O 78%", "motion": "turns BO₃ groups"}, {"frequency_cm-1": 290, "symmetry": "E (⊥ c)", "relative_intensity": 3, "raman_active": true, "kinetic_energy": "O 85%"}, {"frequency_cm-1": 311, "symmetry": "E (⊥ c)", "relative_intensity": 0, "raman_active": true, "kinetic_energy": "O 53%, Cr 43%"}, {"frequency_cm-1": 328, "symmetry": "A2 (∥ c)", "relative_intensity": 4, "raman_active": false, "kinetic_energy": "O 65%, Cr 19%", "motion": "shifts BO₃ groups"}, {"frequency_cm-1": 338, "symmetry": "A1", "relative_intensity": null, "raman_active": true, "kinetic_energy": "O 71%, Cr 29%"}, {"frequency_cm-1": 342, "symmetry": "E (⊥ c)", "relative_intensity": 2, "raman_active": true, "kinetic_energy": "O 79%", "motion": "shifts BO₃ groups"}, {"frequency_cm-1": 368, "symmetry": "E (⊥ c)", "relative_intensity": 0, "raman_active": true, "kinetic_energy": "O 89%", "motion": "turns BO₃ groups"}, {"frequency_cm-1": 412, "symmetry": "A2 (∥ c)", "relative_intensity": 2, "raman_active": false, "kinetic_energy": "O 55%, Cr 27%, B 18%", "motion": "stretches Cr–O"}, {"frequency_cm-1": 437, "symmetry": "A2 (∥ c)", "relative_intensity": 7, "raman_active": false, "kinetic_energy": "O 50%, Cr 34%, B 17%", "motion": "stretches Cr–O"}, {"frequency_cm-1": 439, "symmetry": "E (⊥ c)", "relative_intensity": 4, "raman_active": true, "kinetic_energy": "O 55%, Cr 33%", "motion": "stretches Cr–O"}, {"frequency_cm-1": 471, "symmetry": "E (⊥ c)", "relative_intensity": 32, "raman_active": true, "kinetic_energy": "O 52%, Cr 43%", "motion": "stretches Cr–O"}, {"frequency_cm-1": 479, "symmetry": "E (⊥ c)", "relative_intensity": 0, "raman_active": true, "kinetic_energy": "O 62%, Cr 31%", "motion": "stretches Cr–O"}, {"frequency_cm-1": 507, "symmetry": "A1", "relative_intensity": null, "raman_active": true, "kinetic_energy": "O 69%, Cr 25%", "motion": "stretches Cr–O"}, {"frequency_cm-1": 600, "symmetry": "E (⊥ c)", "relative_intensity": 0, "raman_active": true, "kinetic_energy": "O 87%", "motion": "bends BO₃ groups"}, {"frequency_cm-1": 649, "symmetry": "E (⊥ c)", "relative_intensity": 0, "raman_active": true, "kinetic_energy": "O 86%", "motion": "bends BO₃ groups"}, {"frequency_cm-1": 650, "symmetry": "A1", "relative_intensity": null, "raman_active": true, "kinetic_energy": "O 90%", "motion": "bends BO₃ groups"}, {"frequency_cm-1": 660, "symmetry": "A2 (∥ c)", "relative_intensity": 0, "raman_active": false, "kinetic_energy": "O 87%", "motion": "bends BO₃ groups"}, {"frequency_cm-1": 679, "symmetry": "A2 (∥ c)", "relative_intensity": 16, "raman_active": false, "kinetic_energy": "B 69%, O 30%", "motion": "bends BO₃ groups"}, {"frequency_cm-1": 686, "symmetry": "E (⊥ c)", "relative_intensity": 2, "raman_active": true, "kinetic_energy": "O 82%, B 17%", "motion": "bends BO₃ groups"}, {"frequency_cm-1": 733, "symmetry": "E (⊥ c)", "relative_intensity": 1, "raman_active": true, "kinetic_energy": "B 58%, O 41%", "motion": "bends BO₃ groups"}, {"frequency_cm-1": 744, "symmetry": "A2 (∥ c)", "relative_intensity": 3, "raman_active": false, "kinetic_energy": "B 67%, O 32%", "motion": "bends BO₃ groups"}, {"frequency_cm-1": 980, "symmetry": "A1", "relative_intensity": null, "raman_active": true, "kinetic_energy": "O 100%", "motion": "stretches B–O symmetrically"}, {"frequency_cm-1": 989, "symmetry": "E (⊥ c)", "relative_intensity": 0, "raman_active": true, "kinetic_energy": "O 100%", "motion": "stretches B–O symmetrically"}, {"frequency_cm-1": 1005, "symmetry": "A1", "relative_intensity": null, "raman_active": true, "kinetic_energy": "O 99%", "motion": "stretches B–O symmetrically"}, {"frequency_cm-1": 1214, "symmetry": "E (⊥ c)", "relative_intensity": 100, "raman_active": true, "kinetic_energy": "B 74%, O 26%", "motion": "stretches B–O antisymmetrically"}, {"frequency_cm-1": 1232, "symmetry": "A1", "relative_intensity": null, "raman_active": true, "kinetic_energy": "B 73%, O 27%", "motion": "stretches B–O antisymmetrically"}, {"frequency_cm-1": 1236, "symmetry": "E (⊥ c)", "relative_intensity": 0, "raman_active": true, "kinetic_energy": "B 71%, O 28%", "motion": "stretches B–O antisymmetrically"}, {"frequency_cm-1": 1314, "symmetry": "A2 (∥ c)", "relative_intensity": 1, "raman_active": false, "kinetic_energy": "B 73%, O 27%", "motion": "stretches B–O antisymmetrically"}, {"frequency_cm-1": 1331, "symmetry": "E (⊥ c)", "relative_intensity": 50, "raman_active": true, "kinetic_energy": "B 73%, O 27%", "motion": "stretches B–O antisymmetrically"}]}, "ground_state": {"method": "r²SCAN+U", "program": "dft", "energy_above_hull_meV_per_atom": 9, "magnetic_order": "ferromagnetic"}, "notes_on_the_results": {"notes": ["The Born charges, as means over directions and each element's atoms, are 4.01 for Gd, 3.36 for Cr, 2.49 for B and −2.00 for O. A line's dipole needn't follow from the mean Born charges, since their principal values run from 0.72 to 3.56 for B and from −3.10 to −0.94 for O."]}, "run_times": {"this_property": ["r²SCAN+U finite-difference Γ-point phonons with their ground state (20 atoms, 54 k-points, spin-polarised): 2.5 min on 16 vCPUs (AMD EPYC).", "r²SCAN+U single point with Berry-phase polarisation, 9 runs (20 atoms, 4×4×4 k-mesh, spin-polarised): 19 to 30 s each on 4 vCPUs (AMD EPYC), summing to 4.2 min.", "r²SCAN+U single point with Berry-phase polarisation, 16 runs (20 atoms, 4×4×4 k-mesh, spin-polarised): 10 to 21 s each on 16 vCPUs, summing to 4.3 min.", "HSE06 single point (20 atoms, 3×3×3 k-mesh, spin-polarised): 24 s on 16 vCPUs (AMD EPYC).", "HSE06 DFPT permittivity and Born charges with their ground state (20 atoms, 3×3×3 k-mesh, further k-points of its own for the field's response, spin-polarised): 2.0 min on 32 vCPUs (AMD EPYC).", "Together these used 3.3 vCPU-hours."]}}